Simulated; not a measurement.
{"formula": "KH2SCl", "space_group": "Pmma", "property": "band gap", "method": {"name": "HSE06, without phonons or spin–orbit coupling, but for the values that name the coupling", "program": "dft", "known_error": "In our tests on crystals other than halides to which it gave 4 to 6 eV, HSE06 missed 14 measured band gaps by 0.4 eV on average, nearly always too narrow, and 28 edges of absorption by as much, either way."}, "notes": ["Coordinates of k are in the reciprocal axes of the conventional cell."], "values": {"band_gap_eV": 5.66, "gap_type": "indirect", "valence_top_at": "zone-boundary point k = (0, 0.5, 0)", "conduction_bottom_at": "Γ", "least_direct_gap_eV": 5.7, "least_direct_gap_at": "Γ", "band_gap_with_spin_orbit_eV": 5.66}, "structure": {"cell": {"a": 8.586, "b": 4.383, "c": 5.978}, "sites": [["K", "2a", 0, 0, 0], ["H", "4k", 0.25, 0.2221, 0.4234], ["S", "2e", 0.25, 0, 0.5812], ["Cl", "2f", 0.25, 0.5, 0.08]], "relaxed_in": "r²SCAN+rVV10", "starting_structure": "a calculated one, made by putting other elements into a structure from the Materials Project or the Crystallography Open Database and relaxing it with the learned potential PET-OMat"}, "ground_state": {"method": "r²SCAN+rVV10", "program": "dft", "energy_above_hull_meV_per_atom": 39, "band_gap_eV": 4.84, "magnetic_order": "none"}, "notes_on_the_results": {"notes": ["Spin–orbit coupling doesn't change the gap in r²SCAN on this structure, and so is taken not to change HSE06's."]}, "run_times": {"this_property": ["HSE06 single point with band energies (10 atoms, 32 k-points, bands at 1 k-point): 12 s on 16 vCPUs (Intel Xeon).", "r²SCAN single point, 2 runs (10 atoms): 8 s (54 k-points) and 14 s (180 k-points) on 4 vCPUs (Intel Xeon).", "r²SCAN single point with band energies, 2 runs (10 atoms, 54 k-points): 10 s (bands at 20 k-points) and 12 s (bands at 70 k-points) on 4 vCPUs (Intel Xeon).", "r²SCAN+SOC single point with band energies (10 atoms, 54 k-points, with a search for the band edges over many further k-points): 10 s on 16 vCPUs (Intel Xeon).", "Together these used 8.8 vCPU-minutes.", "Of these, the runs added for a study of the band edges with spin–orbit coupling (methods run: r²SCAN, r²SCAN+SOC) used 5.6 vCPU-minutes.", "A calculation may also rest on runs that weren't added for it."]}}